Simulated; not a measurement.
{"formula": "BaGaAl", "space_group": "P4/nmm", "property": "orbital make-up of the electronic states", "method": {"name": "r²SCAN, with Löwdin's projections of the states", "program": "our DFT code", "known_error": "In our tests on 61 crystals, our DFT code and VASP agreed within 0.05 eV on a centre and 1 point on a share nine times in ten, but another choice of orbitals often changes a share by 10 to 60% of itself, and typically moves a centre by 0.1 eV, or by 0.3 for an early metal's d and 0.7 for a metal's p."}, "notes": ["Our DFT code projects the states on free atoms' orbitals, made orthogonal by Löwdin's method, and our own script averages over energy, so counts and shares are approximate.", "A shell's centre is the mean energy of the middle 80% of its filled states, over all its element's atoms, and its marks are the means around their 10% and 90% points. Its count includes its share of the bonds, so a formally empty shell has one too.", "Energies are from the Fermi level, and states are counted down to −17 eV. A shell may have gaps between its marks, so its centre is a mean and needn't be a level. Weight in a distant band can pull a mark far out, and the centre too.", "Densities of states are of both spins, and are converged to about 5%, except beside narrow peaks and in dips. Those at the Fermi level are averaged over about 0.1 eV, so beside a steep edge they take in its tail.", "The rest of the states lies in shells that aren't named, such as most elements' outer s, or in no orbital, as between the atoms. Most metals' empty p shells aren't projected on, so their neighbours' counts and shares take in part of that weight.", "The empty d shell of Ba is projected on for the shares, and not for the counts.", "The d shell of Ba is wide enough to take in part of the neighbours' states, so its weight at the Fermi level can be too high.", "These states are calculated without spin–orbit coupling, which would split Ba 5p."], "caution": "The crystal's structure or ground state is in some doubt; see the notes after the results.", "structure": {"origin_choice": 2, "cell": {"a": 4.494, "c": 8.287}, "sites": [["Ba", "2c", 0.25, 0.25, 0.3196], ["Ga", "2c", 0.25, 0.25, 0.8131], ["Al", "2a", 0.75, 0.25, 0]], "relaxed_in": "r²SCAN", "starting_structure": "a calculated one from the Alexandria database"}, "values": {"filled_shells": {"Ba 5p": {"electrons_per_atom": 5.9, "centre_eV": -14.15, "lower_mark_eV": -14.4, "upper_mark_eV": -13.6}, "Ga 4s": {"electrons_per_atom": 1.3, "centre_eV": -5.92, "lower_mark_eV": -8.5, "upper_mark_eV": -2.5}, "Ga 4p": {"electrons_per_atom": 2.8, "centre_eV": -2.22, "lower_mark_eV": -6.7, "upper_mark_eV": -0.6}, "Al 3p": {"electrons_per_atom": 2.1, "centre_eV": -3.48, "lower_mark_eV": -8.7, "upper_mark_eV": -0.9}}, "states_at_the_fermi_level_per_eV_per_atom": 0.16, "mean_states_per_eV_per_atom_in_ranges_from_the_fermi_level": {"−1.5 to 0 eV": 0.46, "−0.3 to 0 eV": 0.18, "0 to 0.3 eV": 0.19, "0 to 1.5 eV": 0.56}, "shares_at_the_fermi_level_percent": {"Ba 5d": 34, "Ga 4p": 32, "Al 3p": 21, "Ga 4s": 1, "the rest": 12}, "states_at_the_fermi_level_per_eV_per_atom_of_its_element": {"Ba 5d": 0.16, "Ga 4s": 0.007, "Ga 4p": 0.15, "Al 3p": 0.098}}, "ground_state": {"method": "r²SCAN", "program": "our DFT code", "energy_above_hull_meV_per_atom": 0, "magnetic_order": "none"}, "notes_on_the_results": {"notes": ["Within 1.5 eV of the Fermi level the density of states, per eV and atom and averaged over about 0.1 eV, is highest (1.04) at +0.85 eV. It stays above half of that from +0.38 to +1.03 eV. Within 1.5 eV of the Fermi level it is lowest (0.13) at −0.05 eV.", "The remaining notes are on the crystal's structure and ground state.", "Learned potentials relaxed some other structures of this formula and put them higher, and DFT didn't calculate them, so one may still be lower."]}, "run_times": {"this_property": ["Our DFT code, r²SCAN single point with density of states, 2 runs (6 atoms, 320 k-points, 1,800-point k-mesh for the density of states): 25 to 27 s each on 4 vCPUs (AMD EPYC).", "Of these, the runs added for the analysis of the shells (methods run: r²SCAN) used 1.8 vCPU-minutes.", "Of these, the runs added for the analysis of the Fermi level (methods run: r²SCAN) used 1.7 vCPU-minutes.", "A calculation may also rest on runs that weren't added for it."]}}